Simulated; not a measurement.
{"formula": "Sr2BN2I", "space_group": "P2_1/m", "property": "relaxed structure and formation energy", "method": {"name": "r²SCAN", "program": "dft", "known_error": "On compounds other than oxides and halides in our tests, it missed measured formation enthalpies by 0.06 eV per atom and volumes by 1.6% on average. Its competing phases and elements may have used one too. Put on one zero, their energies agreed within 0.13 meV per atom in nine of ten, but about one magnetic run in fifty ended in another state."}, "notes": ["A learned potential took the relaxation's first steps, and DFT finished it. No distortion of lower symmetry was looked for, except any that an order of spins or orbitals brings, so the crystal may be unstable against one.", "The values with spin–orbit coupling rest on a further run, with no atom moved. All the others leave it out.", "The hull is built from a list of measured and predicted phases of these elements, in the same method. Most of those were relaxed by a learned potential and then loosely by DFT, which in a few left the potential's cell as it was.", "A label such as Sr1 counts that element's sites, in the structure's order.", "Our list of phases has no other structure of this formula, so none was compared.", "The gap in r²SCAN is typically 20 to 30% too narrow, by our tests."], "values": {"formation_energy_eV_per_atom": -1.493, "energy_above_hull_meV_per_atom": 0, "cohesive_energy_eV_per_atom": 4.93, "band_gap_eV": 3.03, "gap_is_direct": false, "least_direct_gap_eV": 3.17, "density_g_per_cm3": 3.91, "volume_Å3_per_atom": 24.15, "magnetic_order": "none", "formation_energy_with_spin_orbit_eV_per_atom": -1.489, "band_gap_with_spin_orbit_eV": 3.03, "least_direct_gap_with_spin_orbit_eV": 3.17, "dimensions_of_bonding": 3, "is_polar": false, "nearest_neighbours_Å": {"B–N": 1.34, "Sr–N": 2.5, "Sr–I": 3.48}, "neighbours": {"Sr1, Sr2 and Sr4": "3 N at 2.50 to 2.52 Å, 3 B at 3.12 to 3.34 Å and 3 I at 3.48 to 3.65 Å", "Sr3": "3 N (2 at 2.52 and 1 at 2.53 Å), 3 B (1 at 2.95 and 2 at 3.22 Å) and 3 I (2 at 3.56 and 1 at 3.62 Å)", "B1 and B2": "2 N at 1.34 Å (175 to 179° apart)", "N1, N2, N3 and N4": "1 B at 1.34 Å and 3 Sr at 2.50 to 2.53 Å", "I1 and I2": "6 Sr at 3.48 to 3.65 Å"}, "shortest_distances_of_other_pairs_Å": {"Sr–Sr": 3.69}, "lowest_mixture_of_other_formulas": [{"formula": "Sr3B2N4", "space_group": "P2_12_12_1", "share_of_atoms": 0.5, "formation_energy_eV_per_atom": -1.288, "structure_is_from": "OQMD"}, {"formula": "Sr3BN2I3", "space_group": "R32", "share_of_atoms": 0.5, "formation_energy_eV_per_atom": -1.665, "structure_is_by_analogy": true}], "energy_above_that_mixture_meV_per_atom": -17}, "measured": ["Measured at an unlisted temperature: a = 10.284 Å, b = 4.224 Å, c = 13.246 Å and β = 90.87° (Rohrer and Nesper, Journal of Solid State Chemistry, 1999; COD 1511186). The relaxed volume is 0.8% larger. In the measured cell, the relaxed fractional coordinates put every atom within 0.02 Å of its measured place.", "Measured on Sr2(BN2)I (monoclinic): density 3.936 g/cm³ (calculated from X-ray cell).", "Measured: volume 23.97 Å³/atom (diffraction)."], "structure": {"cell": {"a": 10.323, "b": 4.225, "c": 13.294, "beta": 91.24}, "sites": [["Sr", "2e", 0.0756, 0.25, 0.4038], ["Sr", "2e", 0.1944, 0.25, 0.8842], ["Sr", "2e", 0.6044, 0.25, 0.3259], ["Sr", "2e", 0.6483, 0.25, 0.8699], ["B", "2e", 0.1613, 0.25, 0.6474], ["B", "2e", 0.5836, 0.25, 0.1043], ["N", "2e", 0.053, 0.25, 0.5904], ["N", "2e", 0.2694, 0.25, 0.7056], ["N", "2e", 0.4776, 0.25, 0.1606], ["N", "2e", 0.6955, 0.25, 0.0549], ["I", "2e", 0.0792, 0.25, 0.1419], ["I", "2e", 0.6529, 0.25, 0.5966]], "relaxed_in": "r²SCAN", "before_relaxation": {"source": "a measured one from the Crystallography Open Database", "space_group": "P2_1/m", "cell": {"a": 10.284, "b": 4.224, "c": 13.246, "beta": 90.87}, "sites": [["Sr", "2e", 0.0769, 0.25, 0.4034], ["Sr", "2e", 0.1934, 0.25, 0.8842], ["Sr", "2e", 0.6034, 0.25, 0.3271], ["Sr", "2e", 0.6496, 0.25, 0.8695], ["B", "2e", 0.1603, 0.25, 0.6466], ["B", "2e", 0.5834, 0.25, 0.1036], ["N", "2e", 0.052, 0.25, 0.5916], ["N", "2e", 0.2699, 0.25, 0.7053], ["N", "2e", 0.476, 0.25, 0.1615], ["N", "2e", 0.6958, 0.25, 0.055], ["I", "2e", 0.0788, 0.25, 0.1419], ["I", "2e", 0.653, 0.25, 0.5959]]}}, "notes_on_the_results": {"notes": ["Through their 3 N and 3 I, Sr1 to Sr3 each share edges with 7 Sr, and corners with 7 Sr (Sr–I/N–Sr 94 to 172°). Through its 3 N and 3 I, Sr4 shares edges with 9 Sr, and corners with 3 Sr (Sr–I–Sr 171 to 172°). That count leaves out B.", "The formation energy is relative to fcc Sr (ferromagnetic in r²SCAN, unlike the real metal; the moments lower that metal by about 8 meV per Sr atom), α-rhombohedral B, N₂ molecules and solid I₂.", "The relaxed crystal is itself among the listed phases, one from the Materials Project, and the Materials Project or the COD lists a sample in its space group.", "No moments survive from a start with parallel spins.", "The band gap is indirect, from the zone-boundary point k = (0.5, 0.5, −0.5) to Γ. The least direct gap lies at Γ. Here k is in the reciprocal axes of the conventional cell."]}, "run_times": {"relaxation_and_ground_state": ["r²SCAN single point, 2 runs (24 atoms): 12 s (20 k-points, spin-polarised) and 16 s (72 k-points) on 16 vCPUs (AMD EPYC).", "r²SCAN single point (24 atoms, 12 k-points): 18 s on 4 vCPUs (AMD EPYC).", "r²SCAN relaxation (24 atoms, 20 k-points, 6 steps): 14 s on 16 vCPUs (AMD EPYC).", "r²SCAN single point with band energies, 2 runs (24 atoms, 20 k-points): 10 s (bands at 20 k-points) and 17 s (bands at 49 k-points) on 16 vCPUs (AMD EPYC).", "r²SCAN+SOC single point with band energies (24 atoms, 12 k-points, bands at 12 k-points): 25 s on 16 vCPUs (AMD EPYC).", "Together these used 26 vCPU-minutes."]}}